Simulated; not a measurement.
{"formula": "Ni3P", "space_group": "I-4", "property": "Bader charges", "method": {"name": "r²SCAN, with Bader's analysis of the density", "program": "our DFT code", "known_error": "In our tests on over 100 crystals, our DFT code's and VASP's mean charges of an element differed by 0.01 e in the median, and by about 0.3 e at most, in perchlorates, where our DFT code's match a calculation with all the electrons."}, "notes": ["Sites are numbered by element in the order of the structure's list, and are given only where an element's atoms differ by 0.05 e or more.", "A Bader charge is not an oxidation state: in a salt it's usually smaller, and in an alloy it also counts how the atoms share the space.", "Our own script averages the atoms' charges, and gives any maximum of the density on a bond between two like atoms of a non-metal or metalloid to those atoms.", "Electrons between the atoms, as in an electride, count as an atom's unless the density has a maximum there."], "values": {"mean_charges_e": {"Ni": 0.13, "P": -0.39}, "charges_of_unlike_sites_e": {"Ni1": 0.19, "Ni2": 0.1, "Ni3": 0.1}, "mean_basin_volumes_Å3": {"Ni": 10.2, "P": 12.0}}, "structure": {"cell": {"a": 8.866, "c": 4.328}, "sites": [["Ni", "8g", 0.0327, 0.1344, 0.2264], ["Ni", "8g", 0.0768, 0.6118, 0.0084], ["Ni", "8g", 0.1675, 0.7204, 0.4953], ["P", "8g", 0.0487, 0.2149, 0.7309]], "relaxed_in": "r²SCAN", "starting_structure": "a measured one from the Crystallography Open Database"}, "ground_state": {"method": "r²SCAN", "program": "our DFT code", "energy_above_hull_meV_per_atom": 0, "magnetic_order": "none"}, "run_times": {"this_property": ["Our DFT code, r²SCAN single point with Bader charges (16 atoms, 648 k-points): 38 s on 16 vCPUs (AMD EPYC)."]}}